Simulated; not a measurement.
{"film": "amorphous In–Ga–Zn oxide (In:Ga:Zn = 10:1:1)", "defect": "two H in an oxygen vacancy", "method": "Plane-wave PAW DFT in VASP 6.6.1, with the potentials In_d, Ga_d_GW, Zn, O and H, at 450 eV, in a periodic amorphous cell of about 72 metal atoms, made self-consistent at the one k-point (¼, ¼, ¼). Each run begins with a rough one in PBEsol, which in a charged cell gives a BRMIX warning, as it starts from neutral atoms. Every run is a single point at a structure that r²SCAN relaxed in our DFT code, in a cell that a learned potential had quenched. A defect's structure is a minimum from a search about one site. It needn't be the lowest there, nor its charge the stable one. The cell has one defect for about 100 O, and a uniform background cancels any charge. Its O are matched to the perfect film's by the least movement, which also names any vacant site, and a distance from the defect is from the nearest of that site and its H. r²SCAN and LAK are meta-GGAs, and HSE06 is a screened hybrid. A quadrupole coupling, as NMR sees it, is C_Q = eQV_zz/h, where V_zz is the largest principal value in size of the electric field gradient at the nucleus, with the atoms at rest and no spin. η is that tensor's asymmetry, from 0 to 1, and near 1 the sign of C_Q means little. Q is 2.85783 for ²H, −25.58 for ¹⁷O, 772 for ¹¹⁵In, 107 for ⁷¹Ga and 122 for ⁶⁷Zn, in mb (Pyykkö, Mol. Phys. 116, 1328, 2018), the last good to 8%. The cores are frozen, so their polarisation is left out. The atoms described are any H, any hydroxyl's O, the nearest metal to any H on metal and, where electrons are trapped, the nearby metal or pair of metals whose spheres gain most s electrons in r²SCAN. Beside an H, those must also match the metals that hold the electrons in our DFT code. If that leaves no O or no metal, the most changed one is added, which is that within 4 Å whose 1s level the defect moves most, up or down. In, Ga and Zn count as bonded to O within 2.65, 2.35 and 2.5 Å, and to H within 2.45, 2.2 and 2.25, and H to O within 1.3.", "film's_making": "The film is modelled by 7 cubic, periodic and stoichiometric cells of 177 atoms, with no surface and no hydrogen of their own. A learned potential cooled each from a melt, at 30 K/ps from 1,900 to 700 K, at no pressure. Most compositions were cooled more slowly, but those like this one then tend to crystallise. 1 more of this film's cells was dropped for beginning to crystallise. r²SCAN relaxed the cells to zero pressure, though a cube keeps a shear stress of about 1 GPa, and aged them: it put a vacancy (neutral, and +2) or a proton at each O, or a hydride beside each metal atom, relaxed, undid that and relaxed again, and kept any form that was over 0.04 eV lower with no O–O or metal–metal bond. A wider search can still find lower ones. A sputtered or ALD film isn't made so, and its structure may differ.", "known_errors": "Against PySCF's r²SCAN with all electrons in 11 small molecules, the gradients at In, Ga and Zn were on average 10 to 12% too small with the usual potentials, and 2 to 4% with semicore ones, which free the next s and p shells. With either they were about 4% too small at O, and 3% too large at H. In four cells of amorphous InGaZnO₄, semicore potentials raised In's by 10%, Ga's by 9% and Zn's by 4%. No value here is corrected for that. In five defects' cells with the usual potentials, a cutoff of 600 eV or four k-points moved an element's in r²SCAN by under 1% on average. No larger cell was tried, and no second code has repeated a film.", "lab_check": "Against seven measured couplings of Zn, Ga and O in crystalline oxides and hydroxides, r²SCAN's median miss was 20%, which misses our bar of 15%, LAK's 20% and HSE06's 18%. r²SCAN's were 20 to 26% too small at three Ga, 43% at the one Zn, and up to 17% too large at three O. With semicore potentials, which we tried afterwards, its median miss was 18%. We found none at In or H, or in a film.", "series": "Quadrupole couplings: pairs of H in oxygen vacancies in amorphous In–Ga–Zn oxide (In:Ga:Zn = 10:1:1)", "cell": {"name": "cell 1, site 141", "atoms_with_no_defect": "In60 Ga6 Zn6 O105", "side_Å": 13.34, "film's_density_g/cm³": 6.57}, "charge": "+2", "hydrogen_is": "one H on metal and a hydroxyl", "metals_about_the_vacant_site_in_the_perfect_film": "In4", "atoms_within_4_Å_of_the_defect_or_described_below,_by_their_numbers_in_this_cell,_xyz_in_Å": "the vacant site: 0.12 0.08 0.19; H 176: 0.00 0.00 0.00; H 177: 0.91 0.63 -3.02; O 170: 1.21 0.77 -3.93; In 12: 0.02 -1.67 -1.08; In 39: 1.65 1.35 -0.55; O 144: 2.56 -0.15 -1.70; O 140: -0.01 2.17 -1.65; In 30: -1.64 1.10 1.30; In 24: 1.13 -0.92 2.05; In 18: 1.54 -1.40 -4.34; In 25: 0.92 3.11 -3.44; In 51: 3.53 0.97 -3.21; O 73: 1.55 -2.18 0.29; O 97: 2.66 0.16 1.08; O 119: -0.47 0.29 2.87; O 114: 2.64 2.64 -2.25; In 38: -1.77 1.33 -2.64; O 166: -2.64 1.09 -0.60; O 101: -1.59 -0.81 -2.31; O 80: -0.63 2.98 1.06; O 168: -1.08 2.77 -4.18; O 134: 0.87 -2.51 -2.70; O 100: -2.76 -0.79 1.43; In 33: -2.96 -1.14 -0.67; O 116: -1.59 -2.85 -0.45; O 159: 3.62 -0.84 -4.39; O 132: -0.18 -2.57 2.49; O 165: -0.49 -1.83 -5.17; O 126: 2.54 2.86 0.52; In 20: 3.51 -1.39 -0.30; O 124: -2.58 0.46 -4.50; O 88: 1.74 -0.92 -6.39; O 142: 3.97 1.97 -5.03", "nuclei": [{"nucleus": "²H of atom 176", "is": "an H on metal", "neighbours_(and_how_many_O_each_metal_has)": "In at 1.99 Å (4 O), In at 2.21 Å (5 O), In at 2.36 Å (5 O); nearest O at 2.69 and 2.73 Å", "C_Q_MHz": {"r²SCAN": 0.021, "LAK": 0.022, "HSE06": 0.023}, "η": {"r²SCAN": 0.73, "LAK": 0.75, "HSE06": 0.75}}, {"nucleus": "²H of atom 177", "is": "a hydroxyl's H", "neighbours_(and_how_many_O_each_metal_has)": "nearest O at 0.967 and 2.25 Å; its O has In at 2.24 Å (6 O), In at 2.40 Å (6 O), In at 2.44 Å (6 O)", "C_Q_MHz": {"r²SCAN": 0.301, "LAK": 0.301, "HSE06": 0.303}, "η": {"r²SCAN": 0.05, "LAK": 0.05, "HSE06": 0.05}}, {"nucleus": "¹⁷O of atom 170", "is": "a hydroxyl's O", "neighbours_(and_how_many_O_each_metal_has)": "In at 2.24 Å (6 O), In at 2.40 Å (6 O), In at 2.44 Å (6 O); H at 0.967 Å", "from_the_defect_Å": 0.97, "in_the_perfect_film": "In at 2.12 Å (6 O), In at 2.19 Å (6 O), In at 2.20 Å (6 O)", "moved_from_there_Å": 0.18, "in_the_perfect_film_in_r²SCAN": {"C_Q_MHz": -4.49, "η": 0.84}, "C_Q_MHz": {"r²SCAN": -6.5, "LAK": -6.91, "HSE06": -6.4}, "η": {"r²SCAN": 0.79, "LAK": 0.69, "HSE06": 0.83}}, {"nucleus": "¹¹⁵In of atom 12", "is": "the nearest metal to an H on metal", "neighbours": "O at 2.01, 2.10, 2.11 and 2.20 Å; H at 1.99 Å; nearest metal In at 3.06 Å", "from_the_defect_Å": 1.99, "in_the_perfect_film": "O at 2.00, 2.09, 2.11, 2.15 and 2.24 Å; nearest metal In at 3.05 Å", "moved_from_there_Å": 0.06, "in_the_perfect_film_in_r²SCAN": {"C_Q_MHz": 205, "η": 0.64}, "C_Q_MHz": {"r²SCAN": 211, "LAK": 210, "HSE06": 221}, "η": {"r²SCAN": 0.52, "LAK": 0.51, "HSE06": 0.5}}], "other_atoms_within_4_Å": {"columns": "the atom (and its neighbours), its distance from the defect in Å, C_Q in MHz in the perfect film in r²SCAN, the same here in r²SCAN, LAK and HSE06, and η here in r²SCAN", "rows": ["In 39 (5 O and 1 H, was 5 O) 2.13 138 255 255 268 0.71", "O 144 (In3) 2.26 4.32 2.72 2.48 2.94 0.63", "O 140 (In4) 2.26 2.52 2.71 2.62 2.76 0.66", "In 30 (5 O and 1 H, was 6 O) 2.31 -34 145 147 153 0.44", "In 24 (5 O, was 6 O) 2.34 178 270 269 280 0.50", "In 18 (6 O) 2.50 -194 -217 -216 -230 0.36", "In 25 (6 O) 2.52 233 273 272 285 0.62", "In 51 (6 O) 2.65 111 195 194 205 0.15", "O 73 (In4) 2.68 -2.06 -2.03 -1.86 -2.11 0.70", "O 97 (In4) 2.69 1.34 -1.42 -1.38 -1.47 0.92", "O 119 (In4) 2.75 -1.34 -1.42 -1.29 -1.51 0.88", "O 114 (In4) 2.76 -2.72 -2.84 -2.66 -3.02 0.46", "In 38 (6 O) 2.79 139 105 104 110 0.91", "O 166 (In4) 2.92 -1.72 1.92 1.82 2.01 0.64", "O 101 (In4) 2.92 1.17 1.20 1.15 1.23 0.40", "O 80 (In4) 3.12 -1.45 -1.86 -1.71 -1.98 0.28", "O 168 (In4) 3.14 1.81 -1.50 1.40 -1.59 0.98", "O 134 (In3) 3.15 3.79 3.75 3.44 3.99 0.22", "O 100 (In4) 3.21 2.08 1.84 1.70 1.94 0.65", "In 33 (5 O) 3.24 190 192 190 202 0.93", "O 116 (In3Zn) 3.30 2.15 2.17 1.98 2.35 0.54", "O 159 (In3Ga) 3.37 -2.63 -2.36 -2.22 -2.45 0.26", "O 132 (In4) 3.52 -1.80 2.02 1.98 2.05 0.79", "O 165 (In3Ga) 3.54 2.31 2.65 2.41 2.82 0.85", "O 126 (In4) 3.70 2.37 2.75 2.58 2.86 0.36", "In 20 (6 O) 3.73 -182 -202 -200 -213 0.95", "O 124 (In3Zn) 3.79 -1.91 -2.15 -1.96 -2.32 0.82", "O 88 (In2Ga) 3.80 -4.03 3.90 -3.63 4.16 0.98", "O 142 (In4) 3.90 -2.76 2.62 -2.33 2.86 0.94"]}, "run_times": ["r²SCAN ground state, with core levels and field gradients, in VASP, 2 runs (177 to 178 atoms): 458 to 693 s each on 16 vCPUs (AMD EPYC).", "LAK ground state, with core levels and field gradients, in VASP (178 atoms): 879 s on 16 vCPUs (AMD EPYC).", "HSE06 ground state, with core levels and field gradients, in VASP (178 atoms): 2,710 s on 16 vCPUs (Intel Xeon)."]}